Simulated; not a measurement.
{"formula": "ScCoCu", "space_group": "Imma", "property": "electric field gradients and quadrupole couplings", "method": {"name": "r²SCAN", "program": "dft", "known_error": "In our tests on 74 crystals, none a known magnet or with a U, 83 quadrupole couplings lay typically 10% from the measured ones, but small ones can be far off, and in four salts with nearly degenerate d orbitals Fe's Mössbauer splittings were mostly 1.6 to 3 times too large."}, "notes": ["The gradients are for atoms at rest. Vzz is the tensor's principal value of largest size. A coupling is the size of eQVzz/h, for the isotope's tabulated quadrupole moment Q (Stone, IAEA, INDC(NDS)-0833, 2021).", "The gradients are those of the magnetic state, whose order, uneven filling of the orbitals or slight distortion can give a site a gradient or an asymmetry that the structure's symmetry forbids. Where it makes a site's atoms differ, the largest is given. An NQR line leaves out the hyperfine field of that order, which would split it.", "The remaining notes are on the crystal's structure and ground state.", "r²SCAN puts the magnetic metals Cr, Fe and Co too low in energy beside many of their compounds, so one that has been made can seem unstable, most of all where that element is among its competing phases.", "r²SCAN can give a metal moments that are too large, or that the real one lacks, and can choose the wrong order."], "caution": "Some of these results are doubtful; see the notes after them.", "values": {"sites": {"Sc": {"Vzz_1e21_V_per_m2": 1.06, "asymmetry": 0.83, "isotope": "45Sc", "quadrupole_coupling_size_MHz": 5.65, "highest_NQR_line_MHz": 1.12}, "Co": {"Vzz_1e21_V_per_m2": 1.94, "asymmetry": 0.96, "isotope": "59Co", "quadrupole_coupling_size_MHz": 19.7, "highest_NQR_line_MHz": 3.8}, "Cu": {"Vzz_1e21_V_per_m2": -5.18, "asymmetry": 0.52, "Vzz_axis": "at 52° to its shortest bond (to Cu)", "isotope": "63Cu", "quadrupole_coupling_size_MHz": 27.6, "highest_NQR_line_MHz": 14.4}}}, "structure": {"cell": {"a": 4.868, "b": 4.815, "c": 7.264}, "sites": [["Sc", "4e", 0, 0.25, 0.6274], ["Co", "4a", 0, 0, 0], ["Cu", "4c", 0.25, 0.25, 0.25]], "relaxed_in": "r²SCAN", "starting_structure": "a calculated one from the Alexandria database"}, "ground_state": {"method": "r²SCAN", "program": "dft", "energy_above_hull_meV_per_atom": 43, "magnetic_order": "ferromagnetic"}, "notes_on_the_results": {"notes": ["By Löwdin's projections, Cu's d orbitals hold 9.69 electrons, and dxy + dx²−y² − (dxz + dyz)/2 − dz² is +0.01, with z along the axis of Vzz. These counts move charge from anions to cations, so they compare only between sites with like neighbours, and to about 0.03 electron. A positive imbalance makes Vzz more positive, but uneven p orbitals, which aren't counted, often outweigh it.", "At Sc and Co, a coarser mesh of k-points may change the gradient by up to a quarter, or by 0.04 × 10²¹ V/m² where it is small.", "Where the asymmetry is near 1, Vzz's sign and axis say little."]}, "run_times": {"this_property": ["r²SCAN single point with electric field gradients, 2 runs (6 atoms, spin-polarised): 58 s (13×13×13 k-mesh) and 90 s (4,608 k-points) on 16 vCPUs (AMD EPYC).", "r²SCAN single point (6 atoms, 1,024 k-points, spin-polarised): 1.7 min on 4 vCPUs (AMD EPYC).", "Together these used 46 vCPU-minutes."]}}